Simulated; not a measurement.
{"formula": "Sr2VF7", "space_group": "P2_1/c", "property": "Bader charges", "method": {"name": "r²SCAN+U (U = 1 eV on V), with Bader's analysis of the density", "program": "our DFT code", "known_error": "In our tests on over 100 crystals, our DFT code's and VASP's mean charges of an element differed by 0.01 e in the median, and by about 0.3 e at most, in perchlorates, where our DFT code's match a calculation with all the electrons."}, "notes": ["A Bader charge is not an oxidation state: in a salt it's usually smaller, and in an alloy it also counts how the atoms share the space.", "Our own script averages the atoms' charges, and gives any maximum of the density on a bond between two like atoms of a non-metal or metalloid to those atoms.", "The remaining notes are on the crystal's structure and ground state.", "In our tests on five chlorides and bromides, the gap in r²SCAN with a U was up to 1.5 eV too narrow. We have tested no fluoride, whose gap may be several eV too narrow.", "r²SCAN+U can choose the wrong magnetic order, or give one to a crystal that really has none."], "caution": "The crystal's structure or ground state is in some doubt; see the notes after the results.", "values": {"mean_charges_e": {"Sr": 1.74, "V": 2.12, "F": -0.8}, "mean_basin_volumes_Å3": {"Sr": 15.7, "V": 8.0, "F": 13.3}}, "structure": {"cell": {"a": 5.375, "b": 12.08, "c": 8.149, "beta": 90.5}, "sites": [["Sr", "4e", 0.2368, 0.0609, 0.3206], ["Sr", "4e", 0.2353, 0.7187, 0.4499], ["V", "4e", 0.2815, 0.126, 0.7807], ["F", "4e", 0.0215, 0.1056, 0.594], ["F", "4e", 0.0223, 0.248, 0.3009], ["F", "4e", 0.1935, 0.1311, 0.0174], ["F", "4e", 0.2071, 0.5363, 0.2831], ["F", "4e", 0.4002, 0.5739, 0.6274], ["F", "4e", 0.4854, 0.2328, 0.2928], ["F", "4e", 0.4877, 0.1062, 0.5765]], "relaxed_in": "r²SCAN+U (U = 1 eV on V)", "starting_structure": "a guess, made by putting other elements into another crystal's structure, and relaxing or resizing it with learned potentials"}, "ground_state": {"method": "r²SCAN+U", "program": "our DFT code", "energy_above_hull_meV_per_atom": 0, "magnetic_order": "ferromagnetic", "kind_of_order_is_decided_in_this_method": false}, "notes_on_the_results": {"notes": ["The remaining notes are on the crystal's structure and ground state.", "The magnetic order is undecided, since the lowest states are too close to rank with confidence.", "The gap depends on the order: in r²SCAN+U and on the same k-points, another state, with opposed spins and no net moment, has a gap that is 0.08 eV wider."]}, "run_times": {"this_property": ["Our DFT code, r²SCAN+U single point with Bader charges (40 atoms, 84 k-points, spin-polarised): 96 s on 16 vCPUs (AMD EPYC)."]}}